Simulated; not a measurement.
{"formula": "SrBi6O4(PO4)4", "space_group": "P-1", "property": "lattice thermal conductivity", "of": {"temperature_K": 600}, "method": {"name": "the phonons' Boltzmann equation with three-phonon, four-phonon and isotope scattering, and wave-like tunnelling between branches, on forces from r²SCAN", "program": "The DFT code, phono3py 4.13 and FourPhonon 1.3, with our own scripts for the force constants", "known_error": "In our tests near 300 K, some in PBEsol, crystals that were too anharmonic for this method or had imaginary modes came out at 0.3 to 4 times the measured value."}, "notes": ["An element's sites are numbered in the order in which the structure lists them.", "Wavevectors q are in the reciprocal axes of the conventional cell.", "The vibrations are calculated without spin–orbit coupling, which can shift them with such heavy atoms.", "The remaining notes are on the crystal's structure and ground state.", "With spin–orbit coupling a gap in r²SCAN is usually too narrow, so it needn't be nearer the real one than the gap without."], "caution": "Some of these results are doubtful; see the notes after them.", "values": {"conductivity_W_per_m_K": null}, "structure": {"cell": {"a": 6.979, "b": 7.625, "c": 9.215, "alpha": 107.25, "beta": 93.22, "gamma": 112.18}, "sites": [["Sr", "1a", 0, 0, 0], ["Bi", "2i", 0.1941, 0.6954, 0.6731], ["Bi", "2i", 0.3322, 0.1262, 0.5102], ["Bi", "2i", 0.4352, 0.7892, 0.0837], ["P", "2i", 0.0475, 0.2684, 0.7581], ["P", "2i", 0.3456, 0.3982, 0.2576], ["O", "2i", 0.0477, 0.7891, 0.4142], ["O", "2i", 0.1228, 0.8269, 0.1556], ["O", "2i", 0.1288, 0.261, 0.2782], ["O", "2i", 0.1493, 0.5005, 0.8333], ["O", "2i", 0.2123, 0.1779, 0.76], ["O", "2i", 0.3226, 0.9057, 0.9011], ["O", "2i", 0.353, 0.3261, 0.0844], ["O", "2i", 0.3737, 0.6196, 0.314], ["O", "2i", 0.4449, 0.9702, 0.6343], ["O", "2i", 0.4805, 0.6218, 0.6457]], "relaxed_in": "r²SCAN", "starting_structure": "a measured one from the Crystallography Open Database"}, "ground_state": {"method": "r²SCAN", "program": "dft", "energy_above_hull_meV_per_atom": 0, "magnetic_order": "none"}, "notes_on_the_results": {"notes": ["The conductivity isn't settled, since at 600 K the calculated widths of its phonons are on average 8.8% of their frequencies, and we trust this perturbation theory only up to 8%. The fitted force constants give no imaginary phonon.", "The solution itself came to 0.89 W/(m K), as a mean over directions. That and the figures below may be far off, and count as no values. In our tests, crystals that were too anharmonic mostly came out at 0.4 to 0.9 times their measured conductivities, but CuI at 4 times. The force constants were fitted to the forces in 142 randomly displaced supercells, with Born charges found by perturbation theory with r²SCAN.", "By direction, the solution came to 0.92 W/(m K) along a, 0.82 along b and 0.89 along c, and its principal values are 0.76, 0.89 and 1.02. The lowest lies 41° from b.", "The heat capacity is 2.70 MJ/(m³ K). In displacements as large as classical thermal motion's, the cubic forces are 18% of the harmonic ones. The strongest bonds set that figure, which says little of a loosely held atom. Over all the modes, most of which carry little heat, the phonons' widths are on average 8.8% of their frequencies. Four-phonon collisions make 26% of the scattering of those that carry the heat.", "Half of the heat is carried by phonons below 40 cm⁻¹, and nine tenths below 458, in a spectrum that reaches 1110 and whose widest gap runs from 605 to 928. Half is carried by free paths of over 3.4 nm, in modes that hold 0.59% of the heat capacity. Half is carried by phonons that are faster than 1.8 km/s, and half by those that live longer than 1.9 ps. These medians follow whichever modes still carry the heat, so more scattering can raise them.", "By frequency, in steps of 100 cm⁻¹ from zero, the shares of the heat are 73, 9, 4, 3, 2 and 5%, with 4% above 600. By branch, counted from the lowest at each wavevector, the first 6 carry 23, 22, 13, 5, 3 and 1%, and the other 87 together 34%.", "These are the 8 modes with the largest shares of the heat on this mesh of 175 wavevectors, each with its number of equivalent wavevectors, its frequency, speed and lifetime, and their joint share: branch 1 at q = (0, 0, 1/5), ×2, 17 cm⁻¹, 2.5 km/s, 12 ps, 4.5%; branch 3 at q = (1/7, 0, 0), ×2, 30 cm⁻¹, 4.0 km/s, 3.9 ps, 3.5%; branch 1 at q = (1/7, 0, 0), ×2, 14 cm⁻¹, 2.2 km/s, 13 ps, 3.5%; branch 2 at q = (1/7, 0, −1/5), ×2, 25 cm⁻¹, 2.6 km/s, 7.3 ps, 2.7%; branch 1 at q = (0, 1/5, 0), ×2, 20 cm⁻¹, 2.1 km/s, 9.3 ps, 2.6%; branch 3 at q = (0, 0, 1/5), ×2, 28 cm⁻¹, 3.4 km/s, 3.6 ps, 2.5%; branch 3 at q = (1/7, −1/5, 0), ×2, 40 cm⁻¹, 3.6 km/s, 2.7 ps, 2.4%; branch 2 at q = (0, 0, 1/5), ×2, 20 cm⁻¹, 2.4 km/s, 7.2 ps, 2.4%. The modes nearest Γ also stand for the longer waves that the mesh misses, so their shares, and those of the lowest frequencies, depend on the mesh. The four-phonon rates are sampled at random, so the lifetime and share of a mode that is scattered mostly that way can be far off.", "It would be 15% higher without four-phonon scattering, the same with one isotope of each element, and the same by relaxation times, which treat every collision as resisting the flow. Tunnelling between modes gives 64% of it, or 0.57 W/(m K), which is left out of the shares of the heat above. Our own correction for the longest sound waves, which phono3py's mesh samples poorly, gives 6% of the conductivity. In grains of 100 nm, whose walls scatter every phonon, it is 0.86 W/(m K), or 97% as much. That includes 0.57 W/(m K) of tunnelling, which was calculated again with the walls' scattering added to the modes' widths. Of the heat in those grains, tunnelling aside, half is carried below 42 cm⁻¹ and nine tenths below 501, and the lowest three branches carry 54%. With tunnelling, the conductivity within such a grain is 0.89 W/(m K) along a, 0.80 along b and 0.86 along c. Tunnelling isn't calculated again for the mean values without four-phonon scattering and with one isotope of each element, but is held at 0.57 W/(m K).", "By the fitted force constants, the lowest optical mode at Γ is 42 cm⁻¹, with 96% of its kinetic energy on Bi (64% on Bi3 and 26% on Bi1); and the lowest mode of the waves that double the cell, at q = (0, 1/2, 0), is 33 cm⁻¹, with 78% of its kinetic energy on Bi (32% on Bi1 and 24% on Bi2) and 14% on O. Under 40 cm⁻¹ the fit can be off by tens of cm⁻¹, and can hide a weak instability. A mode can be low because its atoms are heavy, so these shares needn't show which atom is held most loosely.", "At 600 K its phonons are strongly damped. Heat then also shifts their frequencies, which is left out, and can change the value by a third or more.", "A separate calculation of its harmonic spectrum, by frozen waves, found no imaginary mode at its own wavevectors.", "The remaining notes are on the crystal's structure and ground state.", "Without spin–orbit coupling, a wide gap in r²SCAN of an oxide of Bi is typically within about 10% of the measured edge of absorption."]}, "run_times": {"this_property": ["Drawing of randomly displaced supercells: 6 s on 4 vCPUs (AMD EPYC).", "r²SCAN single point, 140 runs: from 10 s (124 atoms, 2 k-points) to 44 s (155 atoms, 6 k-points) on 16 vCPUs (AMD EPYC), summing to 45 min.", "r²SCAN single point, 6 runs (93 atoms, 2 k-points): 23 to 28 s each on 4 vCPUs (AMD EPYC), summing to 2.6 min.", "r²SCAN DFPT permittivity and Born charges with their ground state (31 atoms, 24 k-points, further k-points of its own for the field's response): 35 s on 16 vCPUs (AMD EPYC).", "phono3py and FourPhonon, phonon Boltzmann transport with three-phonon scattering and randomly sampled four-phonon processes, after a fit of force constants to given forces (31 atoms, 175 three-phonon q-points): 20 min on 32 vCPUs (AMD EPYC).", "Together these used 23 vCPU-hours."]}}